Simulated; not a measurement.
{"formula": "YPd7Sn2", "space_group": "I4/mmm", "property": "plasma frequency and Fermi velocity", "method": {"name": "r²SCAN", "program": "The DFT code and BoltzTraP2 26.3.1", "known_error": "In our tests on 28 metals, its plasma frequencies missed the measured ones by 13% in the median and were mostly too high, most of all in the magnets Fe and FeSn, at 1.7 and 2.6 times the measured."}, "notes": ["BoltzTraP2 interpolated the bands from 741 irreducible k-points. The sums over the Fermi surface are at 300 K, without spin–orbit coupling. The plasma frequency is Drude's, unscreened. All electrons are taken to have one mean free path λ, which isn't calculated. Correlations that make electrons heavier are left out."], "structure": {"cell": {"a": 4.096, "c": 21.932}, "sites": [["Y", "2a", 0, 0, 0], ["Pd", "2b", 0, 0, 0.5], ["Pd", "4d", 0, 0.5, 0.25], ["Pd", "8g", 0, 0.5, 0.0941], ["Sn", "4e", 0, 0, 0.3286]], "relaxed_in": "r²SCAN", "starting_structure": "a calculated one from the Alexandria database"}, "values": {"plasma_frequency_eV": 4.45, "rms_fermi_velocity_1e5_m_per_s": 6.6, "resistivity_times_mean_free_path_1e-16_ohm_m2": 17.9, "lowest_plasma_frequency_eV": 4.4, "highest_plasma_frequency_eV": 4.55, "resistivity_times_mean_free_path_along_best_axis_1e-16_ohm_m2": 16.6, "resistivity_times_mean_free_path_along_worst_axis_1e-16_ohm_m2": 18.5}, "ground_state": {"method": "r²SCAN", "program": "dft", "energy_above_hull_meV_per_atom": 68, "magnetic_order": "none"}, "notes_on_the_results": {"notes": ["The plasma frequency is 4.40 eV in the ab plane and 4.55 along c, with a root mean square of 4.45. On their own k-mesh, these sums have 0.32 states per eV and atom at the Fermi level.", "The resistivity times λ is 18.5 × 10⁻¹⁶ Ω m² in the ab plane and 16.6 along c, with a harmonic mean of 17.9."]}, "run_times": {"this_property": ["r²SCAN single point with band energies (10 atoms, 256 k-points, bands at 60 k-points): 32 s on 4 vCPUs (Intel Xeon).", "r²SCAN single point with band energies, 6 runs (10 atoms, 256 k-points): from 9 s (bands at 119 k-points) to 35 s (bands at 320 k-points) on 16 vCPUs, summing to 1.8 min.", "BoltzTraP2, band interpolation and Boltzmann transport, 4 runs (10 atoms): from 5 s (4 bands, 119 irreducible k-points) to 10 s (4 bands, 741 irreducible k-points) on 4 vCPUs (AMD EPYC), summing to 27 s.", "Together these used 33 vCPU-minutes."]}}